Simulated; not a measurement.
{"formula": "Tl2Fe2Br7", "space_group": "Cm", "property": "refractive index and optical absorption", "method": {"name": "r²SCAN+U+rVV10 by independent particles, moved to HSE06's gap, without excitons, local fields, phonons or spin–orbit coupling", "program": "dft", "known_error": "We have no test on magnets, and in our tests on 54 other crystals with direct gaps over 1.2 eV, it missed the refractive index measured below the gap by 3% on average."}, "notes": ["In a magnet one shift for all transitions is crude, and those within an ion's own shell, which colour many such crystals, are missing. If p, d or f levels of Tl form a band edge, spin–orbit coupling mixes them, which can brighten a weak or forbidden transition, though not one that parity forbids.", "The onsets share the error of HSE06's gap. In our tests on 44 magnetic insulators of 3d metals, HSE06 missed the measured gap, mostly an edge of absorption, by 0.7 eV on average, and was usually too wide.", "Coordinates of k are in the reciprocal axes of the conventional cell.", "The remaining notes are on the crystal's structure and ground state.", "In our tests on five chlorides and bromides, the gap in r²SCAN with a U was up to 1.5 eV too narrow.", "r²SCAN+U+rVV10 can choose the wrong magnetic order, or give one to a crystal that really has none.", "With a U, an order of the d orbitals can distort a crystal far more than it really does."], "caution": "The crystal's structure or ground state is in some doubt; see the notes after the results.", "values": {"refractive_index_at_long_wavelengths": 1.96, "electronic_permittivity": 3.85, "refractive_index_at_589_nm": 2.08, "refractive_index_at_589_nm_by_polarisation": {"nearly perpendicular to the bc plane": 2.07, "at 6° from c": 2.08, "along b": 2.09}, "birefringence_at_long_wavelengths": 0.021, "birefringence_at_589_nm": 0.022, "abbe_number": null, "onset_of_direct_absorption_at_1_per_μm_eV": 2.53, "onset_above_band_gap_eV": 0.12, "onset_of_direct_absorption_at_10_per_μm_eV": 3.2, "direct_absorption_at_589_nm_per_μm": 0, "efficiency_of_an_ideal_solar_cell_0.5_μm_thick_by_direct_absorption_percent": 11.3}, "structure": {"cell": {"a": 10.752, "b": 11.241, "c": 6.847, "beta": 110.28}, "sites": [["Tl", "4b", 0, 0.2434, 0], ["Fe", "2a", 0.1609, 0, 0.5513], ["Fe", "2a", 0.745, 0, 0.4186], ["Br", "2a", 0.1536, 0, 0.2008], ["Br", "2a", 0.5115, 0, 0.2859], ["Br", "2a", 0.8217, 0, 0.7856], ["Br", "4b", 0.1821, 0.187, 0.7185], ["Br", "4b", 0.3202, 0.3265, 0.3008]], "relaxed_in": "r²SCAN+U+rVV10 (U = 2.5 eV on Fe)", "starting_structure": "a calculated one from the Alexandria database"}, "ground_state": {"method": "r²SCAN+U+rVV10", "program": "dft", "energy_above_hull_meV_per_atom": 88, "magnetic_order": "ferrimagnetic", "kind_of_order_is_decided_in_this_method": false}, "notes_on_the_results": {"notes": ["Every transition is moved up by 0.61 eV, which makes the least direct gap 2.48 eV, as in HSE06. The band gap in HSE06 is 2.41 eV, and without a phonon or the flip of a spin nothing is absorbed between the two.", "The transition across r²SCAN+U+rVV10's least direct gap, at a point near k = (0.23, 0, 0.16), is weak: its Kane energy 2|p|²/m is 0.03 eV, as a mean over polarisations. The first transition at that point whose mean Kane energy is 1 eV or more lies 2.72 eV higher.", "The polarisations' onsets lie close together: their spread, from where one reaches 1 per μm to where all do, is 0.07 eV.", "Up to 9 eV, the mean ε₂, smoothed by 0.1 eV, has peaks of 1.8 at 3.3 eV and 5.4 at 6.4 eV.", "The mean index rises by 0.1981 from 656 to 486 nm, for an Abbe number of 5.5, which doesn't count, since the crystal absorbs at or near those wavelengths.", "Sunlight (AM1.5G) offers 7.4 mA/cm² above the band gap of 2.41 eV, of which a film 500 nm thick on a mirror, with no reflection at its front, absorbs 5.8 by direct transitions. With only the radiative loss of a perfect absorber with that gap, a film's efficiency would be 11.3%.", "The remaining notes are on the crystal's structure and ground state.", "The crystal's relaxation moved far from the starting structure.", "The crystal's relaxation began in space group C2/m with 11 atoms in the primitive cell, and didn't keep that symmetry.", "The magnetic order is undecided, since the order that was lowest in rougher runs has no final run on this structure.", "The pattern of the opposed spins is in doubt, since the order that was lowest in rougher runs seems to lack a change of structure by which the ground state gained.", "Against the structure on which the magnetic orders were first compared, the lowest one's relaxation shifts atoms by up to 1.42 Å."]}, "run_times": {"this_property": ["HSE06 single point with band energies (11 atoms, 18 k-points, bands at 6 k-points, spin-polarised): 81 s on 16 vCPUs (Intel Xeon).", "r²SCAN+U+rVV10 single point with independent-particle optics (11 atoms, 96 k-points, 131 bands, k·p interpolation between the k-points, spin-polarised): 1.8 min on 16 vCPUs (Intel Xeon).", "r²SCAN+U+rVV10 single point with independent-particle optics (11 atoms, 96 k-points, 1 k-point for the optics, 33 empty bands, spin-polarised): 2.2 min on 16 vCPUs (Intel Xeon).", "Together these used 85 vCPU-minutes."]}}